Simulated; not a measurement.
{"formula": "Mg2Sc3TiS8", "space_group": "R-3m", "property": "lattice thermal conductivity", "of": {"temperature_K": 300}, "method": {"name": "harmonic phonons by finite displacements in r²SCAN", "program": "Our DFT code for the forces and phonopy 4.13 for the interpolation, with our own scripts for the force constants and sums", "known_error": "In our tests of r²SCAN, 11 of 136 crystals with a measured structure had an imaginary mode, and in 7 crystals whose lowest mode was at 20i to 73i cm⁻¹, VASP's lay within 9 cm⁻¹ of it."}, "notes": ["Wavevectors q are in the reciprocal axes of the conventional cell.", "The remaining notes are on the crystal's structure and ground state.", "r²SCAN can choose the wrong magnetic order, or give one to a crystal that really has none."], "caution": "Some of these results are doubtful; see the notes after them.", "values": {"conductivity_W_per_m_K": null}, "structure": {"cell": {"a": 7.519, "c": 18.199}, "sites": [["Mg", "6c", 0, 0, 0.3752], ["Sc", "9d", 0.5, 0, 0.5], ["Ti", "3a", 0, 0, 0], ["S", "6c", 0, 0, 0.242], ["S", "18h", 0.1547, 0.8453, 0.0833]], "relaxed_in": "r²SCAN", "starting_structure": "a calculated one from the Materials Project"}, "ground_state": {"method": "r²SCAN", "program": "our DFT code", "energy_above_hull_meV_per_atom": 23, "magnetic_order": "ferromagnetic", "kind_of_order_is_decided_in_this_method": false}, "notes_on_the_results": {"notes": ["No conductivity was calculated, since the Boltzmann equation needs every phonon to be real.", "With so small a gap the electrons are smeared by 0.15 eV, as a metal's are, which can put some of them across it.", "There are imaginary modes at 1 of the 4 wavevectors that were calculated. The lowest calculated mode is 158i cm⁻¹ at q = (0, 1/2, 1). It has 51% of its kinetic energy on Sc and 49% on S. Sc moves furthest. So the crystal would distort at 0 K, unless zero-point motion prevents it. Heat can make such a structure stable, which harmonic phonons can't show.", "The remaining notes are on the crystal's structure and ground state.", "The magnetic order is undecided, since the lowest states are too close to rank with confidence.", "The gap depends on the order: in r²SCAN and on the same k-points, another state, with opposed spins and no net moment, has a gap that is 0.11 eV wider.", "Calculated moments can open a gap as narrow as this crystal's in one that is really a metal, as r²SCAN's do in TaSe₂, though a real gap may also be wider."]}, "run_times": {"this_property": ["Our DFT code, r²SCAN single point (14 atoms, 128 k-points, spin-polarised): 27 s on 4 vCPUs (AMD EPYC).", "Our DFT code, r²SCAN single point, 47 runs (spin-polarised): from 30 s (14 atoms, 128 k-points) to 6.6 min (28 atoms, 64 k-points) on 16 vCPUs (AMD EPYC), summing to 79 min.", "phonopy, phonon spectrum and thermal properties from given force constants (14 atoms): 2 s on 4 vCPUs (AMD EPYC).", "phonopy, phonon density of states from given force constants (14 atoms): 1 s on 4 vCPUs (AMD EPYC).", "Together these used 21 vCPU-hours."]}}